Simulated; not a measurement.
{"formula": "Cu2GeTeS2", "space_group": "Imm2", "property": "refractive index and optical absorption", "method": {"name": "r²SCAN by independent particles, moved to HSE06's gap, without excitons, local fields, phonons or spin–orbit coupling", "program": "dft", "known_error": "In our tests on 54 crystals with direct gaps over 1.2 eV, it missed the refractive index measured below the gap by 3% on average, while Abbe numbers were about a quarter too high, and absorption near the edge was often only half the measured."}, "notes": ["The onsets share the error of HSE06's gap. In our tests on 80 compounds of Cu or Ag, HSE06 missed the measured gap by 0.35 eV on average, and was usually too narrow.", "The remaining notes are on the crystal's structure and ground state.", "r²SCAN puts Cu's and Ag's filled d levels too high, so such a compound's gap is typically 0.6 to 1.1 eV too narrow, and can close."], "caution": "Some of these results are doubtful; see the notes after them.", "values": {"refractive_index_at_long_wavelengths": 3.17, "electronic_permittivity": 10.0, "refractive_index_at_589_nm": 3.89, "refractive_index_at_589_nm_by_polarisation": {"along a": 3.55, "along b": 4.28, "along c": 3.82}, "birefringence_at_long_wavelengths": 0.089, "birefringence_at_589_nm": 0.733, "abbe_number": null, "onset_of_direct_absorption_at_1_per_μm_eV": 1.32, "onset_above_band_gap_eV": 0.32, "onset_of_direct_absorption_at_10_per_μm_eV": 2.0, "direct_absorption_at_589_nm_per_μm": 15, "efficiency_of_an_ideal_solar_cell_0.5_μm_thick_by_direct_absorption_percent": 22.7}, "structure": {"cell": {"a": 3.933, "b": 11.466, "c": 5.55}, "sites": [["Cu", "4d", 0, 0.3153, 0], ["Ge", "2a", 0, 0, 0.0869], ["Te", "2b", 0, 0.5, 0.2739], ["S", "4d", 0, 0.1706, 0.2858]], "relaxed_in": "r²SCAN", "starting_structure": "a calculated one, made by putting other elements into a structure from the Materials Project or the Crystallography Open Database and relaxing it with the learned potential PET-OMat"}, "ground_state": {"method": "r²SCAN", "program": "dft", "energy_above_hull_meV_per_atom": 25, "magnetic_order": "none"}, "notes_on_the_results": {"notes": ["Every transition is moved up by 0.75 eV, which makes the least direct gap 1.23 eV, as in HSE06. The band gap in HSE06 is 1.01 eV, and without phonons nothing is absorbed between the two.", "The transition across r²SCAN's least direct gap, at Γ, is allowed: its Kane energy 2|p|²/m is 1.29 eV, as a mean over polarisations (3.9 along a, 0.00 along b and 0.00 along c).", "Some polarisation reaches 1 per μm at 1.24 eV, and at 1.53 eV all of them do, a spread of 0.29 eV. By axis, it is first reached at 1.24 eV along a, 1.53 eV along b and 1.45 eV along c.", "Up to 8 eV, the mean ε₂, smoothed, has peaks of 10 at 2.5 eV, 7.3 at 3.2 eV, 10 at 3.9 eV and 9.8 at 4.8 eV.", "Light of 589 nm lies above the direct gap, so the index there is the real part of a complex one, which we haven't tested and which can change fast with the wavelength. The mean index doesn't rise from 656 nm to 486, where it is 3.74 and 3.32, so it has no Abbe number.", "Sunlight (AM1.5G) offers 47.9 mA/cm² above the band gap of 1.01 eV, of which a film 500 nm thick on a mirror, with no reflection at its front, absorbs 34.8 by direct transitions. With only the radiative loss of a perfect absorber with that gap, a film's efficiency would be 22.7%. That is as uncertain as the absorption near the edge.", "The shift exceeds the gap that it corrects, so the strength of the absorption near the edge is uncertain. If p, d or f levels of Te form a band edge, spin–orbit coupling mixes them, which can shrink the spread between polarisations."]}, "run_times": {"this_property": ["HSE06 single point with band energies (6 atoms, 135 k-points, bands at 8 k-points): 30 s on 16 vCPUs (AMD EPYC).", "r²SCAN single point with independent-particle optics, 2 runs (6 atoms, 243 k-points): 19 s (1 k-point for the optics, 9 empty bands) and 2.6 min (25 empty bands) on 4 vCPUs (AMD EPYC).", "Together these used 20 vCPU-minutes."]}}